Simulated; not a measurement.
{"formula": "Ce3BeCrS7", "space_group": "P6_3", "property": "a calculation that gave no result", "of": {"calculation": "a fit to the energies of spin orders", "settings": {"transition": "Curie"}}, "method": {"name": "a fit to the energies of spin orders, for the crystal as relaxed in r²SCAN", "program": "The DFT code for the ground state"}, "notes": ["The remaining notes are on the crystal's structure and ground state.", "r²SCAN leaves the 4f electron of trivalent Ce at the Fermi level, which can make an insulator a metal. A partly filled 4f shell has several states in r²SCAN, and a calculation can end in one that is up to 0.1 eV per atom above the lowest.", "Beside the open 4f shell of trivalent Ce, Eu or Yb, the gap in r²SCAN usually opens at the 4f levels, and was 4 to 8 times too narrow in our tests on five oxides.", "r²SCAN can choose the wrong magnetic order, or give one to a crystal that really has none."], "caution": "The crystal's structure or ground state is in some doubt; see the notes after the results.", "structure": {"cell": {"a": 10.032, "c": 5.989}, "sites": [["Ce", "6c", 0.1442, 0.3905, 0], ["Be", "2b", "1/3", "2/3", 0.4126], ["Cr", "2a", 0, 0, 0.309], ["S", "2b", "1/3", "2/3", 0.7639], ["S", "6c", 0.0829, 0.2185, 0.5622], ["S", "6c", 0.1093, 0.5889, 0.2836]], "relaxed_in": "r²SCAN", "starting_structure": "a calculated one from the Materials Project"}, "ground_state": {"method": "r²SCAN", "program": "dft", "energy_above_hull_meV_per_atom": 23, "magnetic_order": "ferrimagnetic", "kind_of_order_is_decided_in_this_method": false}, "notes_on_the_results": {"notes": ["The calculation in r²SCAN gave no ordering temperature. The couplings were to be fitted to the energies of collinear orders. 12 runs were made, in cells of up to 48 atoms, of which 5 are left out, for moments that changed their sizes or directions. The k-meshes have 27 to 45 points. The order's distortion, which is averaged out of the structure, is left out of these runs too. It lowers the calculated order, so the model can understate that order's stability and its ordering temperature. That leaves too few to fix the couplings, so there are no values. Spins that turn over or change size with their order don't follow a Heisenberg model.", "The remaining notes are on the crystal's structure and ground state.", "The magnetic order is undecided, since the lowest states are too close to rank with confidence.", "In its magnetic order, a distortion shifts atoms by up to 0.01 Å, which is averaged out in the structure that is given."]}, "run_times": {"this_calculation": ["r²SCAN single point, 10 runs (spin-polarised): from 6.2 min (24 atoms, 45 k-points) to 27 min (48 atoms, 3×3×3 k-mesh) on 16 vCPUs (AMD EPYC), summing to 2.3 h.", "r²SCAN single point, 2 runs (48 atoms, 3×3×3 k-mesh, spin-polarised): 37 to 48 min each on 32 vCPUs (AMD EPYC).", "r²SCAN single point, with its SCF unconverged, 4 runs (spin-polarised): from 6.6 min (24 atoms, 45 k-points) to 22 min (48 atoms, 3×3×3 k-mesh) on 16 vCPUs (AMD EPYC), summing to 65 min.", "Together these used 98 vCPU-hours."]}}